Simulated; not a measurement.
{"formula": "CaCuAs", "space_group": "P6_3/mmc", "property": "point defect", "of": {"defect": "Mg on Cu's site"}, "method": {"name": "HSE06 supercell at one k-point, with the atoms held where r²SCAN left them after a search in PBEsol, and corrected for its size", "program": "VASP 6.6.1, with our DFT code for the band gap and the permittivities, and pydefect 0.10.1 for the correction"}, "notes": ["Charges from +1 to −1 were calculated, in a supercell of 48 atoms whose images lie 10.7 Å apart. There, at one mean-value k-point, away from Γ, VASP relaxed ten defect structures with PBEsol, and then, with r²SCAN, the best at each charge that the defect held. A relaxation stops, often at its first step in the second functional, once it is predicted to gain under 4 meV more in the first or 8 meV in the second, and that gain is counted. One that runs out of steps may have up to 50 meV left. The size correction (after Kumagai and Oba) uses a static permittivity of 20 to 22 by axis.", "Only the nearest neighbours are listed, so longer bonds may be left out.", "A shallow level's depth isn't the hybrid's own, since the model takes its mass and permittivity from the study in r²SCAN."], "caution": "Some of these results are doubtful; see the notes after them.", "structure": {"cell": {"a": 4.158, "c": 7.945}, "sites": [["Ca", "2a", 0, 0, 0], ["Cu", "2c", "1/3", "2/3", 0.25], ["As", "2d", "1/3", "2/3", 0.75]], "relaxed_in": "r²SCAN", "starting_structure": "a calculated one from the Materials Project"}, "values": {"host_band_gap_eV": 0.52, "stable_charges": [1, 0], "transition_levels": [{"charges": "+1/0", "above_valence_band_eV": 0.49, "below_conduction_band_eV": 0.02, "kind": "shallow donor"}]}, "ground_state": {"method": "r²SCAN", "program": "our DFT code", "energy_above_hull_meV_per_atom": 0, "magnetic_order": "none"}, "notes_on_the_results": {"notes": ["VASP then ran HSE06 on two of the defect's structures and on the perfect cell, with the atoms held. Those are the states that were stable in r²SCAN or might become so, and the hybrid hasn't tested any other charge. The valence-band top is the perfect cell's highest level, moved by r²SCAN's step from its k-point to the true top, and the gap of 0.5 eV is HSE06's by our DFT code.", "As the Fermi level rises through the gap, the defect's charge goes from +1 to 0. (+1/0) is shallow: no deeper state of its electron was found, and a hydrogen-like model with a calculated band mass of 0.73 free-electron masses binds it by roughly 0.023 eV. No negative state was found to be stable in the gap.", "Counting from the valence-band top, the study from r²SCAN's energies, in the same gap, has (+1/0) shallow, about 0.023 eV from the conduction-band bottom by a hydrogen-like model.", "At a charge of +1, it has 3 As at 2.47 Å, where Cu had 3 As at 2.40 Å.", "In HSE06 some of the charge is in a band at a charge of 0, so that state is left out.", "At a charge of −1 the extra electrons spread widely from each of the search's usual starting structures that settled in PBEsol, whose conduction band lies too low. So four distorted starting structures were relaxed again at a k-point where that band lies 0.09 eV higher. None gave a settled structure with those electrons localised in the gap. A DX centre isn't ruled out.", "These further numbers aren't settled. A state at a charge of 0 isn't counted, since some of the charge is in a band. If it is counted, then by HSE06's own states, at +1 and 0, (+1/0) lies 0.05 eV inside the conduction band. The energy of so spread an electron depends on the cell. At its one k-point, the perfect crystal's lowest empty level lies 0.32 eV above the conduction-band bottom, and the electron gains up to 0.14 eV by exchange with itself.", "The remaining notes are on the crystal's structure and ground state.", "In r²SCAN, a gap as narrow as this crystal's is often half the real one, or less."], "on_the_method": {"known_error": "Twenty donors' levels were 0.13 eV from measured ones on average, but the eight deeper than 0.1 eV were 0.3 off and the worst 1.2."}}, "run_times": {"this_property": ["Our DFT code, r²SCAN single point (6 atoms, 108 k-points): 4 s on 4 vCPUs (AMD EPYC).", "Our DFT code, HSE06 single point with band energies (6 atoms, 196 k-points, bands at 2 k-points): 40 s on 16 vCPUs (AMD EPYC).", "Our DFT code, r²SCAN single point with band energies (6 atoms, 196 k-points, bands at 4 k-points): 6 s on 4 vCPUs (AMD EPYC).", "Our DFT code, r²SCAN DFPT Γ-point phonons, permittivity and Born charges with their ground state (6 atoms, 256 k-points, further k-points of its own for the field's response): 41 s on 16 vCPUs (AMD EPYC).", "pydefect, finite-size charge corrections, 10 runs: 2 to 3 s each on 4 vCPUs, summing to 24 s.", "Its runs, timed or not, include those on the perfect crystal, and the semilocal search for the defect's structures."]}}